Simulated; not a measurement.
{"material": "amorphous La₆₁Hf₃₄Ta₅ oxide", "nominal_atomic_percent": {"Hf": 12.5, "La": 22.43, "O": 63.24, "Ta": 1.84}, "how_its_cells_were_made": "The learned potential PET-MAD-S 1.6 cooled 6 melts of about 99 atoms (starting temperature 4200 to 4500 K) at 93 to 99 K/ps, with its pressure corrected to DFT's, to 45% of their starting temperature, and then to 300 K in a few ps. VASP, in r²SCAN+rVV10 without spin, then relaxed each glass's atoms and volume at 0 K. Springs kept the hot anions from pairing. So fast a quench leaves more disorder than a real glass has, and the composition may really crystallise or unmix.", "cell": "Number 2 of 6. One cell's values scatter about the glass's.", "atoms_in_the_cell": {"Hf": 12, "La": 22, "O": 62, "Ta": 2}, "structure": {"method": "A learned potential's quench, last relaxed in r²SCAN+rVV10 by our DFT code.", "cubic_cell_side_angstrom": 11.28, "positions_angstrom": {"Hf": [[3.81, 8.56, 8.34], [3.43, 3.48, 6.14], [8.96, 1.49, 9.22], [1.22, 8.86, 5.01], [6.07, 2.65, 8.31], [10.7, 9.85, 2.44], [3.03, 6.17, 4.27], [6.32, 4.67, 3.54], [11.22, 3.92, 11.23], [0.67, 9.83, 7.93], [3.35, 0.15, 6.78], [7.15, 7.61, 9.54]], "La": [[8.66, 3.29, 5.5], [6.56, 10.48, 7.1], [9.19, 7.16, 5.38], [5.71, 0.02, 10.5], [3.11, 3.35, 1.78], [5.47, 8.54, 4.62], [5.8, 5.73, 6.7], [4.63, 6.84, 0.71], [3.37, 10.11, 2.08], [6.65, 3.76, 0.29], [0.97, 7.43, 10.93], [1.44, 0.59, 10.68], [8.93, 6.42, 1.22], [0.19, 4.79, 3.41], [9.41, 1.58, 1.59], [5.68, 1.41, 3.95], [1.03, 6.05, 7.42], [1.1, 1.26, 3.86], [9.41, 9.75, 10.58], [9.47, 10.82, 5.55], [8.95, 5.01, 8.74], [0.42, 2.07, 7.29]], "O": [[9.62, 5.91, 3.37], [2.5, 9.49, 6.66], [2.62, 5.85, 9.59], [9.17, 7.45, 10.05], [2.13, 3.63, 7.88], [2.42, 1.7, 5.84], [3.54, 11.19, 0.05], [10.06, 11.18, 8.23], [2.77, 8.26, 0.67], [9.57, 2.67, 7.69], [7.21, 8.45, 0.36], [2.0, 3.14, 10.71], [10.54, 8.36, 1.12], [5.18, 3.61, 5.11], [5.07, 6.26, 4.3], [10.96, 2.77, 5.07], [1.32, 10.07, 3.31], [0.37, 9.74, 9.93], [7.29, 9.62, 9.24], [1.08, 6.74, 4.84], [5.16, 2.24, 10.1], [7.69, 3.06, 3.29], [7.01, 5.78, 10.46], [0.54, 10.92, 5.92], [3.25, 1.2, 2.87], [6.65, 5.67, 1.87], [10.14, 0.37, 3.49], [0.21, 5.58, 1.06], [8.2, 0.71, 11.0], [7.09, 0.91, 8.47], [11.2, 5.08, 9.57], [10.5, 8.92, 4.25], [6.09, 11.11, 2.07], [10.2, 5.4, 6.69], [7.59, 6.81, 7.78], [5.03, 7.83, 9.74], [11.27, 11.25, 1.06], [7.63, 8.34, 3.32], [5.29, 3.27, 2.35], [5.04, 8.07, 6.91], [3.24, 5.58, 6.28], [5.22, 8.64, 2.22], [8.76, 10.32, 1.72], [7.16, 3.92, 7.26], [4.69, 10.79, 5.33], [3.03, 5.67, 2.33], [7.85, 9.14, 5.83], [2.42, 4.01, 4.38], [0.42, 2.85, 1.85], [7.74, 3.11, 9.61], [4.32, 4.54, 11.18], [1.86, 8.12, 8.65], [7.49, 5.4, 5.03], [7.54, 0.95, 5.48], [4.41, 10.46, 8.4], [4.62, 4.19, 8.19], [10.65, 2.05, 10.32], [4.66, 1.72, 7.09], [11.2, 8.37, 6.75], [1.82, 0.31, 8.28], [3.09, 8.24, 4.23], [9.26, 4.02, 0.53]], "Ta": [[3.26, 4.16, 9.61], [7.07, 9.42, 1.94]]}}, "density": {"method": "The volume that VASP's r²SCAN+rVV10 gave after the learned potential's quench.", "known_error": "It was 4% from the measured density (root mean square) in 45 oxide glasses and dense films.", "g_per_cm3": 7.58}, "thermal_conductivity": {"method": "Calculated by the harmonic theory of Allen and Feldman, in r²SCAN+rVV10 without spin, by our plane-wave PAW DFT code. That relaxed the cell's atoms again at its volume, to 0.003 eV/Å, and found its force constants by perturbation theory, at 500 eV and Γ. They were interpolated to 4×4×4 wavevectors, with the long-ranged forces of the Born charges. A mode's diffusivity sums its couplings to the others by the heat flux, and we gave that sum's delta function a Gaussian's standard deviation of 0.91 meV, which is four spacings of the lower half of the modes. The modes have Bose–Einstein statistics, and the structure is frozen at every temperature. Anharmonicity, the long free paths of sound waves, any electrons' heat and a film's interfaces are left out.", "known_error": "It usually reads low, and it failed its check on films. For about 55 bulk oxide glasses at room temperature, it gave a median 0.8 of the measured value, and 0.65 to 1.1 for eight in ten. About a quarter of those were measured as diffusivities, which we multiplied by our own heat capacities. For 19 oxide and nitride films the median was 0.8 too, but that range was 0.5 to 1.6, and it predicted the changes between one laboratory's films no better than assuming none. In–Zn and In–Ga–Zn oxides read 0.45 to 0.75, and no oxide of Hf or Zr could be checked. Other temperatures are nearly unchecked, and the cold values can be much lower still, as Si₃N₄'s was at 100 K.", "cautions": ["Some of these results are doubtful; see the notes after them."], "at_300_k_w_per_m_k": 0.788, "along_x_y_and_z_at_300_k_w_per_m_k": [0.824, 0.753, 0.788], "by_temperature_w_per_m_k": {"100 K": 0.431, "150 K": 0.576, "200 K": 0.676, "250 K": 0.743, "300 K": 0.788, "400 K": 0.843, "500 K": 0.872, "600 K": 0.889}, "notes_on_the_results": {"cautions": ["In this cell, the Bragg reflections are near or over our limit for a glass, so there may be some crystalline order."]}}, "dielectric_response": {"method": "Perturbation theory in r²SCAN+rVV10 by our DFT code, on a shifted 2×2×2 mesh, with the ions' part from the harmonic modes at Γ. One soft mode can dominate that part in a cell.", "known_error": "These weren't themselves checked against measurements. In 356 oxide cells both constants were a median 2% above those of a method in VASP, whose static constant erred by about 25% against measured oxides. That one was 1.6 to 1.8 times too high for five of nine films with much La or Zr, and only 0.4 to 0.6 of the four highest measured constants, those of Nb₂O₅, SrTa₂O₆, LaLuO₃ and a bismuth borate.", "electronic_dielectric_constant": 4.39, "static_dielectric_constant": 25.1, "mean_born_charges_e": {"Hf": 4.84, "La": 4.2, "O": -2.6, "Ta": 5.31}}, "run_times": ["r²SCAN+rVV10 relaxation, perturbation theory with a field and Allen–Feldman sums in our DFT code (98 atoms): 732 s on 16 vCPUs (AMD EPYC)."]}